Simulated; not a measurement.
{"formula": "Ba2MgZn4Si3", "space_group": "P-4m2", "property": "optical response and colour of a metal", "method": {"name": "r²SCAN", "program": "dft", "known_error": "In our tests on 21 metals, its reflectance near 633 nm missed the measured one by 4 percentage points in the median, but by 19 to 28 in copper, TiN and AuAl₂, and in an earlier test by 38 in VN."}, "notes": ["The spectrum is that of independent particles, without local fields or spin–orbit coupling. The free electrons' damping isn't calculated, but taken as 0.1 eV. The transitions between bands are smeared by 0.1 eV, and their lifetimes, which would smooth peaks and dips, are left out.", "A reflectance is a flat surface's at normal incidence, and the colour is that of its mirror reflection in daylight. They and ε are means over polarisations. The film is free-standing and has that mean ε, and the sunlight is AM1.5G. The sphere is far smaller than the wavelength, and a value for a range is a mean over photon energy.", "The lowest plasmon is taken as the first energy at which ε₁ rises through zero with an ε₂ under 2, or under 5 if that zero is sharp. The strongest peak of energy loss can lie far higher. Over 8 eV ε₁ often grazes zero, so the plasmon can be many eV wide, and another zero could have counted. Its energy hasn't been tested against measurement."], "values": {"unscreened_plasma_energy_of_free_electrons_eV": 3.34, "least_unscreened_plasma_energy_over_polarisations_eV": 1.9, "polarisation_of_plasmon_and_onset": "across c", "lowest_plasmon_eV": 12.11, "interband_onset_eV": null, "reflectance_percent": {"450 nm": 52, "550 nm": 51, "633 nm": 51, "650 nm": 51}, "permittivity_at_633_nm": {"ε1": 6.4, "ε2": 21}, "interband_ε2": {"0.5 eV": 28, "0.75 eV": 17, "1 eV": 16, "1.25 eV": 15, "1.5 eV": 19, "2 eV": 20, "3 eV": 18, "5 eV": 6.4}, "colour_CIELAB": {"L*": 77, "a*": -1, "b*": -1, "C*": 1}, "sunlight_absorbed_by_an_opaque_piece_percent": 48, "daylight_through_a_10_nm_film_percent": 21, "width_of_hyperbolic_range_eV": 0.28, "absorption_of_a_small_sphere_in_water_um2_per_um3": {"400 to 700 nm": 12, "700 to 1350 nm": 5.5}, "mean_interband_ε2_from_800_to_2500_nm": 18}, "structure": {"cell": {"a": 4.417, "c": 10.948}, "sites": [["Ba", "2g", 0, 0.5, 0.2654], ["Mg", "1a", 0, 0, 0], ["Zn", "1c", 0.5, 0.5, 0.5], ["Zn", "1d", 0, 0, 0.5], ["Zn", "2g", 0, 0.5, 0.8588], ["Si", "1b", 0.5, 0.5, 0], ["Si", "2g", 0, 0.5, 0.625]], "relaxed_in": "r²SCAN", "starting_structure": "a calculated one from the Alexandria database"}, "ground_state": {"method": "r²SCAN", "program": "dft", "energy_above_hull_meV_per_atom": 72, "magnetic_order": "none"}, "notes_on_the_results": {"notes": ["The free electrons' plasma energy is 3.34 eV (3.9 across c and 1.9 along c). The plasmon is given for light polarised across c, where the crystal conducts best. That polarisation's ε₁ first rises through zero at 1.02 eV, but with an ε₂ of 10 that is too damped to count as a plasmon. The lowest zero that is sharp, or has little loss, is the plasmon at 12.11 eV.", "Up to 8 eV, the mean ε₂ of the transitions between bands has a local peak of 23 at 1.8 eV. For light polarised across c, the ε₂ of the transitions between bands is already over 1 at 0.3 eV, the lowest energy that is looked at, so no onset is given. A clear window, in which it stays under 1 just above the plasmon, is looked for only where the plasmon lies under 5 eV.", "At 633 nm, depending on the polarisation, it reflects 50% across c and 52% along c, a contrast of 3 points by the unrounded values.", "Between 0.5 and 5 eV, a small sphere of it in water absorbs with its most prominent peak at 1.00 eV, where its cross-section for each volume is 7.7 μm² per μm³ and ε is −1.3 + 10i for the polarisation that absorbs most. By 5 eV that cross-section has risen further, to 83. The sphere's plasmon needs ε₁ near −3.5 and a small ε₂.", "From 0.51 eV to 0.79 eV the crystal is hyperbolic: ε₁ is negative for one polarisation and positive for another, and in both larger in size than ε₂. The loss matters least at 0.64 eV, where ε is −34 + 25i across c and 27 + 21i along c. Its lower end is set by the positive ε₁, and just beyond it ε is 20 + 21i along c. Its upper end is set by the positive ε₁, and just beyond it ε is 29 + 29i along c."]}, "run_times": {"this_property": ["r²SCAN single point with independent-particle optics (10 atoms, 294 k-points, 147-point k-mesh for the optics, 117 bands, k·p interpolation between the k-points): 75 s on 4 vCPUs (AMD EPYC)."]}}